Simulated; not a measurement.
{"formula": "YMnAlO5", "space_group": "Pbam", "property": "lattice thermal conductivity", "of": {"temperature_K": 300}, "method": {"name": "the phonons' Boltzmann equation with three-phonon, four-phonon and isotope scattering but none by spins, and wave-like tunnelling between branches, on forces from r²SCAN+U", "program": "The DFT code, phono3py 4.13 and FourPhonon 1.3, with our own scripts for the force constants", "known_error": "In our test of r²SCAN near 300 K on 44 crystals that are bonded in three dimensions, it lay typically 13% above single crystals' measured values and 50% above polycrystals', and one in ten was off by a factor of 2. None of those was a metal or a magnet, or held hydrogen."}, "notes": ["The conductivity is a mean over directions, for the perfect lattice as it is at 0 K, whether or not that survives to this temperature.", "The force constants were fitted to the forces in 22 randomly displaced supercells, with Born charges found by perturbation theory with PBEsol+U, on the crystal as relaxed in that, with a U of 3.9 eV on Mn.", "The strongest bonds set the cubic forces' share, which says little of a loosely held atom.", "The carriers' medians are weighted by the heat that each mode carries, and that of the free path needn't be the product of the other two. These medians follow whichever modes still carry the heat, so more scattering can raise them.", "Branches are counted from the lowest at each wavevector.", "The phonons' mesh has 175 wavevectors, and a listed mode's share of the heat is that of all its equivalent wavevectors together. The modes nearest Γ also stand for the longer waves that the mesh misses, so their shares, and those of the lowest frequencies, depend on the mesh.", "Tunnelling between branches is in the conductivity, and is left out of the shares of the heat and of the medians.", "The crystal is taken as perfectly ordered, and any mixing of its elements on one kind of site, as in a solid solution, would usually lower the conductivity, and greatly if their masses differ widely.", "An element's sites are numbered in the order in which the structure lists them.", "The heat capacity and the diffusivity too are the vibrations' alone.", "Wavevectors q are in the reciprocal axes of the conventional cell.", "The remaining notes are on the crystal's structure and ground state.", "In our tests on oxides, the gap in r²SCAN with a U missed measured ones by 0.5 eV on average, and was about as often too wide as too narrow.", "r²SCAN+U can choose the wrong magnetic order, or give one to a crystal that really has none."], "values": {"conductivity_W_per_m_K": 15, "conductivity_by_axis_W_per_m_K": {"a": 12, "b": 16, "c": 17}, "isotopically_pure_conductivity_W_per_m_K": 15, "conductivity_in_100_nm_grains_W_per_m_K": 8.2, "conductivity_by_axis_within_one_100_nm_grain_W_per_m_K": {"a": 6.1, "b": 9.1, "c": 9.4}, "frequency_below_which_heat_is_carried_in_100_nm_grains_cm-1": {"50%": 116, "90%": 317}, "percent_of_heat_by_the_lowest_three_branches_in_100_nm_grains": 57, "lattice_thermal_diffusivity_mm2_per_s": 5.4, "isochoric_heat_capacity_MJ_per_m3_K": 2.77, "heat_carriers": {"median_free_path_nm": 96, "median_speed_km_per_s": 4.3, "median_lifetime_ps": 15, "percent_of_heat_capacity_that_carries_half_the_heat": 0.59}, "frequency_below_which_heat_is_carried_cm-1": {"50%": 88, "90%": 227}, "percent_of_heat_by_frequency_cm-1": {"0 to 50": 11, "50 to 100": 50, "100 to 150": 20, "150 to 200": 6, "200 to 250": 4, "250 to 300": 3, "300 to 350": 2, "over 350": 5}, "percent_of_heat_by_branch": {"1": 23, "2": 25, "3": 25, "4": 2, "5": 3, "6": 0, "7 to 96": 20}, "modes_that_carry_the_most_heat": [{"branch": 3, "at": "q = (0, 0, 1/7)", "equivalent_wavevectors": 2, "frequency_cm-1": 75, "speed_km_per_s": 8.6, "lifetime_ps": 37, "percent_of_heat": 4.8}, {"branch": 3, "at": "q = (0, 1/5, 0)", "equivalent_wavevectors": 2, "frequency_cm-1": 72, "speed_km_per_s": 8.7, "lifetime_ps": 33, "percent_of_heat": 4.0}, {"branch": 1, "at": "q = (1/5, 0, 1/7)", "equivalent_wavevectors": 4, "frequency_cm-1": 55, "speed_km_per_s": 4.2, "lifetime_ps": 67, "percent_of_heat": 3.7}, {"branch": 2, "at": "q = (0, 1/5, 1/7)", "equivalent_wavevectors": 4, "frequency_cm-1": 62, "speed_km_per_s": 5.2, "lifetime_ps": 42, "percent_of_heat": 3.4}, {"branch": 3, "at": "q = (1/5, 1/5, 0)", "equivalent_wavevectors": 4, "frequency_cm-1": 97, "speed_km_per_s": 7.5, "lifetime_ps": 18, "percent_of_heat": 3.2}, {"branch": 3, "at": "q = (1/5, 0, 0)", "equivalent_wavevectors": 2, "frequency_cm-1": 68, "speed_km_per_s": 7.0, "lifetime_ps": 31, "percent_of_heat": 3.1}, {"branch": 2, "at": "q = (0, 1/5, 0)", "equivalent_wavevectors": 2, "frequency_cm-1": 37, "speed_km_per_s": 4.5, "lifetime_ps": 86, "percent_of_heat": 2.8}, {"branch": 2, "at": "q = (1/5, 1/5, 1/7)", "equivalent_wavevectors": 8, "frequency_cm-1": 75, "speed_km_per_s": 4.8, "lifetime_ps": 22, "percent_of_heat": 2.8}], "heat_capacity_weighted_anharmonic_linewidth_percent_of_frequency": 1.0, "cubic_forces_at_classical_thermal_displacements_percent_of_harmonic": 13, "four_phonon_percent_of_heat_carrying_phonons_scattering": 3, "tunnelling_percent_of_conductivity": 4}, "structure": {"cell": {"a": 7.208, "b": 8.365, "c": 5.587}, "sites": [["Y", "4g", 0.1339, 0.331, 0], ["Mn", "4e", 0, 0, 0.2551], ["Al", "4h", 0.1067, 0.6419, 0.5], ["O", "4f", 0, 0.5, 0.2797], ["O", "4g", 0.1614, 0.0557, 0], ["O", "4h", 0.1587, 0.0704, 0.5], ["O", "8i", 0.1041, 0.791, 0.2521]], "relaxed_in": "r²SCAN+U (U = 1.7 eV on Mn)", "starting_structure": "a guess, made by putting other elements into another crystal's structure, and relaxing or resizing it with learned potentials"}, "ground_state": {"method": "r²SCAN+U", "program": "dft", "energy_above_hull_meV_per_atom": 0, "magnetic_order": "antiferromagnetic"}, "notes_on_the_results": {"notes": ["The forces are those of the antiferromagnetic state that was calculated, at 0 K. Its spins then have less symmetry than the crystal, so the fit averages the force constants over their domains, and misses the harmonic forces by 0.2%. Heat that the spins carry is left out, and so is their scattering of phonons. That scattering would lower the lattice's part, above all where the spins are disordered. In our test at 300 K, MnF₂, MnO and MnTe, and NiO and Fe₂O₃ with a U, came out at 0.7 to 1.4 times their measured conductivities, but Cr₂O₃ at 3.4 times.", "The conductivity would be 3% higher without four-phonon scattering, and unchanged in the relaxation-time approximation.", "Our own correction for the longest sound waves, which phono3py's mesh samples poorly, gives 18% of the conductivity.", "The grains' walls are taken to scatter every phonon. The conductivity in grains includes 0.60 W/(m K) of tunnelling, which was calculated again with the walls' scattering added to the modes' widths. The values by axis within one grain include tunnelling.", "Tunnelling isn't calculated again for the mean values without four-phonon scattering and with one isotope of each element, but is held at 0.59 W/(m K).", "By the fitted force constants, the lowest optical mode at Γ is 124 cm⁻¹, moving the atoms mostly along a, with 38% of its kinetic energy on Y, 34% on O (12% on O3 and 12% on O1) and 24% on Mn; and the lowest mode of the waves that double the cell, at q = (0, 1/2, 0), is 84 cm⁻¹, moving the atoms mostly along c, with 39% of its kinetic energy on Y, 29% on O (11% on O4) and 22% on Mn. A mode can be low because its atoms are heavy, so these shares needn't show which atom is held most loosely.", "A separate calculation of its harmonic spectrum, by frozen waves, found no imaginary mode at its own wavevectors."]}, "run_times": {"this_property": ["Drawing of randomly displaced supercells: 5 s on 4 vCPUs (AMD EPYC).", "r²SCAN+U single point, 26 runs (spin-polarised): from 25 s (256 atoms, 1 k-point) to 3.1 min (320 atoms, 2 k-points) on 16 vCPUs, summing to 33 min.", "PBEsol+U single point, 2 runs (64 atoms, spin-polarised): 14 s (16 k-points) and 55 s (72 k-points) on 16 vCPUs.", "PBEsol+U relaxation (64 atoms, 16 k-points, spin-polarised, 6 steps): 58 s on 16 vCPUs (Intel Xeon).", "PBEsol+U single point with band energies, 2 runs (64 atoms, 72 k-points, spin-polarised): 62 s (bands at 20 k-points) and 1.7 min (bands at 33 k-points) on 16 vCPUs (AMD EPYC).", "PBEsol+U DFPT permittivity and Born charges with their ground state (64 atoms, 24 k-points, further k-points of its own for the field's response, spin-polarised): 7.3 min on 16 vCPUs (Intel Xeon).", "phono3py and FourPhonon, phonon Boltzmann transport with three-phonon scattering and randomly sampled four-phonon processes, after a fit of force constants to given forces (32 atoms, 175 three-phonon q-points): 7.1 min on 16 vCPUs (Intel Xeon).", "Together these used 14 vCPU-hours."]}}